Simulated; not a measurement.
{"formula": "Rh3Zn2Ga", "space_group": "P4/mmm", "property": "relaxed structure and formation energy", "method": {"name": "r²SCAN", "program": "dft", "known_error": "On alloys and other crystals with few anions or none in our tests, it missed measured formation enthalpies by 0.05 eV per atom and volumes by 1.5% on average. Its competing phases and elements may have used any of our builds. Put on one zero, their energies agreed within 0.13 meV per atom in nine of ten, but about one magnetic run in fifty ended in another state."}, "notes": ["A learned potential took the relaxation's first steps, and DFT finished it. No distortion of lower symmetry was looked for, except any that an order of spins or orbitals brings, so the crystal may be unstable against one.", "The hull is built from a list of measured and predicted phases of these elements, in the same method. Most of those were relaxed by a learned potential and then loosely by DFT, which in a few left the potential's cell as it was.", "In our tests the cohesive energies of 22 transition metals missed by 0.4 eV per atom on average, and a compound carries its elements' errors in proportion.", "The states at the Fermi level are averaged over about 0.1 eV.", "A label such as Rh1 counts that element's sites, in the structure's order.", "The formation energy is relative to fcc Rh, hcp Zn and α-Ga."], "values": {"formation_energy_eV_per_atom": -0.591, "energy_above_hull_meV_per_atom": 12, "cohesive_energy_eV_per_atom": 4.28, "band_gap_eV": 0.0, "states_at_fermi_level_per_eV_per_atom": 0.33, "unenhanced_sommerfeld_coefficient_mJ_per_K2_per_mol_of_atoms": 0.79, "density_g_per_cm3": 10.57, "volume_Å3_per_atom": 13.33, "magnetic_order": "none", "dimensions_of_bonding": 3, "is_polar": false, "nearest_neighbours_Å": {"Rh–Ga": 2.57, "Rh–Zn": 2.57}, "neighbours": {"Rh1": "8 Zn at 2.57 Å and 6 Rh (4 at 2.99 and 2 at 3.02 Å)", "Rh2": "4 Ga at 2.57 Å, 4 Zn at 2.62 Å and 6 Rh (1 at 2.92, 4 at 2.99 and 1 at 3.02 Å)", "Zn": "8 Rh (4 at 2.57 and 4 at 2.62 Å), 5 Zn (1 at 2.94 and 4 at 2.99 Å) and 1 Ga at 3.01 Å", "Ga": "8 Rh at 2.57 Å, 4 Ga at 2.99 Å and 2 Zn at 3.01 Å"}, "lowest_mixture_of_other_formulas": [{"formula": "Rh4Zn3Ga", "space_group": "P4/mmm", "share_of_atoms": 0.667, "formation_energy_eV_per_atom": -0.566, "structure_is_from": "OQMD"}, {"formula": "Rh2ZnGa", "space_group": "Fm-3m", "share_of_atoms": 0.333, "formation_energy_eV_per_atom": -0.676, "structure_is_from": "the Materials Project"}], "energy_above_that_mixture_meV_per_atom": 11}, "structure": {"cell": {"a": 2.988, "c": 8.964}, "sites": [["Rh", "1a", 0, 0, 0], ["Rh", "2g", 0, 0, 0.3369], ["Zn", "2h", 0.5, 0.5, 0.1639], ["Ga", "1d", 0.5, 0.5, 0.5]], "relaxed_in": "r²SCAN", "before_relaxation": {"source": "a calculated one from the Alexandria database", "space_group": "P4/mmm", "cell": {"a": 3.026, "c": 9.059}, "sites": [["Rh", "1a", 0, 0, 0], ["Rh", "2g", 0, 0, 0.3373], ["Zn", "2h", 0.5, 0.5, 0.164], ["Ga", "1d", 0.5, 0.5, 0.5]]}}, "notes_on_the_results": {"notes": ["The crystal lies 12 meV per atom above another structure of this formula, one built by analogy with a form of Sc₂Rh₃Ga, in space group P-3m1. That structure has a formation energy of −0.604 eV per atom and 13.3 Å³ per atom, and is listed with 12 atoms in its primitive cell. On its own mesh of k-points, that structure's gap is zero in r²SCAN.", "No lower state came from starting with parallel spins."]}, "run_times": {"relaxation_and_ground_state": ["The learned potential PET-MAD, first guess at the structure, which DFT may not use (6 atoms): 10 s on 4 vCPUs (AMD EPYC).", "r²SCAN single point, 5 runs (6 atoms): from 5 s (392 k-points, light settings) to 9 s (1,152 k-points) on 4 vCPUs (AMD EPYC), summing to 34 s.", "r²SCAN relaxation (6 atoms, 486 k-points, 5 steps): 12 s on 4 vCPUs (AMD EPYC).", "r²SCAN single point with band energies (6 atoms, 486 k-points, bands at 247 k-points): 12 s on 4 vCPUs (AMD EPYC).", "Together these used 4.5 vCPU-minutes."]}}